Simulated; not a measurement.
{"formula": "CoGe(BO3)2", "space_group": "R-3", "property": "electronic permittivity and Born charges", "method": {"name": "HSE06 perturbation theory, with the ions held, on the structure from r²SCAN+U (U = 2.3 eV on Co), in its magnetic order", "program": "dft", "known_error": "In our tests of HSE06 on 15 magnetic insulators, beside four in which it gave no value or didn't finish, the electronic permittivity was typically 6% from the measured one, and no crystal's mean error was much over 10%, except in two compounds of Eu, whose values were 20 and 51% too high."}, "notes": ["The indices and the reflectance, at normal incidence, hold well below the gap and above the vibrations, and the polarisability is by Clausius and Mossotti's relation. A single permittivity is a mean over directions, and the single index and the reflectance follow from the mean electronic permittivity. The principal indices are listed lowest first, and the birefringence is their spread.", "Tensors have x along a and y in the plane of a and b, and a Born tensor is that of the atom at its site's listed position, with a row for each direction of the field.", "The structure's stability wasn't tested in HSE06.", "The remaining notes are on the crystal's structure and ground state.", "In our tests on oxides, the gap in r²SCAN with a U missed measured ones by 0.5 eV on average, and was about as often too wide as too narrow.", "r²SCAN+U can choose the wrong magnetic order, or give one to a crystal that really has none."], "caution": "The crystal's structure or ground state is in some doubt; see the notes after the results.", "values": {"electronic_permittivity": 3.43, "refractive_index": 1.85, "principal_refractive_indices": [1.784, 1.884, 1.884], "birefringence": 0.1, "reflectance_below_the_gap": 0.089, "electronic_polarisability_Å3_per_formula_unit": 9.34, "electronic_permittivity_tensor": [[3.55, 0, 0], [0, 3.55, 0], [0, 0, 3.18]], "born_charges_e": [{"site": "Co", "mean": 2.38, "tensor": [[2.25, 0.03, 0], [-0.03, 2.25, 0], [0, 0, 2.65]]}, {"site": "Ge", "mean": 4.23, "tensor": [[4.37, -0.19, 0], [0.19, 4.37, 0], [0, 0, 3.94]]}, {"site": "B", "mean": 2.31, "tensor": [[2.94, 0.16, 0], [-0.16, 2.94, 0], [0, 0, 1.05]]}, {"site": "O", "mean": -1.87, "tensor": [[-1.74, 0.28, 0.3], [0.34, -2.43, 0.26], [0.24, 0.25, -1.45]]}]}, "structure": {"cell": {"a": 4.59, "c": 14.389}, "sites": [["Co", "3a", 0, 0, 0], ["Ge", "3b", 0, 0, 0.5], ["B", "6c", 0, 0, 0.2421], ["O", "18f", 0.0243, 0.3111, 0.2439]], "relaxed_in": "r²SCAN+U (U = 2.3 eV on Co)", "starting_structure": "a calculated one from the Alexandria database"}, "ground_state": {"method": "r²SCAN+U", "program": "dft", "energy_above_hull_meV_per_atom": 12, "magnetic_order": "ferromagnetic", "kind_of_order_is_decided_in_this_method": false}, "notes_on_the_results": {"notes": ["The remaining notes are on the crystal's structure and ground state.", "The magnetic order is undecided, since the lowest states are too close to rank with confidence."]}, "run_times": {"this_property": ["HSE06 single point (10 atoms, 25 k-points, spin-polarised): 25 s on 16 vCPUs (AMD EPYC).", "HSE06 DFPT permittivity and Born charges with their ground state (10 atoms, 25 k-points, further k-points of its own for the field's response, spin-polarised): 46 s on 16 vCPUs (AMD EPYC).", "Together these used 19 vCPU-minutes."]}}